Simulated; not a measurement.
{"step": "Ta(CH3OH)(CH3O)2N* → Ta(CH3O)2N* + CH3OH*", "face": "ε-TaN(10-11)", "about": "Part of a network of reactions for the thermal atomic layer deposition of TaN on itself. The slab was cut from the crystal at rev-vdW-DF2's lattice (a = 5.210, c = 2.913 Å), and is 9.2 Å thick, with its lowest 58% of atoms held and N outermost. In rev-vdW-DF2 it had the lowest surface energy of 12 endings with the film's own formula, of 4 low-index faces that aren't polar, each in its smallest cell. In rev-vdW-DF2's tests of this slab with Cl, CO and an adatom, a finer k-mesh than the energies' moved an energy of adsorption by up to 0.02 eV (0.7%), a wider cell (where the site was the same) by 0.006 eV (0.3%), and more held layers by 0.03 eV (1.1%), where the percentages are of those energies' mean size. Vibrations are taken on a rigid slab, so by the reduced mass the stretch of a bond to one of its N, other than H's, can be a quarter or more too low. The film is taken to be this form of the crystal, though it may grow in another, or be amorphous.", "method": "Plane-wave PAW DFT in our DFT code. rev-vdW-DF2 made the structures and vibrations, from starts that learned potentials proposed, and r²SCAN+rVV10, optB88-vdW and RPBE are single points on those structures. optB88-vdW is close kin to rev-vdW-DF2, so their agreement shows little, and RPBE has no dispersion, so it binds large fragments too weakly. A star marks what is adsorbed. Each fragment is alone in its cell on a clean face, where a film that grows is crowded and rough. Energies are electronic, with no zero-point energy unless they say so. The slab is Ta48N48, with its lowest 56 atoms held, in a cell of 1.12 nm² by 27.5 Å, with a dipole correction. Its k-mesh is 2×2 shifted for structures and 3×3 shifted for energies, which are extrapolated from a Gaussian smearing of 0.2 eV. Each energy had a search for lower electronic states. rev-vdW-DF2's also tested for a magnet, and the other methods have spin only where it found one. Wavenumbers are with the slab held still, so by the reduced mass the stretch of a bond to one of its atoms is too low, by up to about half where that atom is much the lighter. Reactants and products are each at their lowest found, and apart, from runs that aren't among those timed here. Atoms count as bonded within 1.22 times the sum of their covalent radii plus 0.1 Å, and hollows of different stacking aren't told apart.", "search": "The learned potential PET-MAD began 18 scans and 40 guesses with the bonds half made, and refined the lowest, which it also tried at 24 other places. Another learned potential climbed from 32 copies of the lowest tops. DFT tried 4 of the lowest paths, and a lower one may exist. Moves between sites and conformers are taken to be faster than the step. One calculator jumped between all these structures, which is the likely cause of any warning on its trajectory's energy.", "known_errors": ["Against 15 barriers of small molecules on Ru, Rh, Ir and NiAl, derived from measurements (three are those of functionals that match molecular beams, one of them RPBE), the mean absolute error was 0.41 eV (46% of the mean size) in rev-vdW-DF2, 0.50 (55%) in r²SCAN+rVV10, 0.35 (39%) in optB88-vdW and 0.16 (18%) in RPBE. On average rev-vdW-DF2 put the 7 from the gas 0.56 eV (77%) too low, the 5 splittings on the surface 0.29 eV (31%) too low and the 3 recombinations 0.28 eV (22%) too high. In rev-vdW-DF2, 29 differences between them of over 0.2 eV (0.87 on average) were 58% off, and 86% had the right sign. So rev-vdW-DF2 missed our pass mark (0.2 eV and 25%, with differences under 50% off and 85% right in sign). RPBE met it. Trends between faces are barely tested. No measured case had a halogen, a precursor or a large ligand, or was on Mo or a silicide.", "In all 26 whole reactions that were checked against tabulated enthalpies (of metal halides, carbonyls and RuO₄), all four methods put the way from the gaseous precursor to the film too far uphill, by a mean 1.6 to 1.9 eV a molecule (47% to 57% of the mean size). Their spread doesn't show this error, and how it's shared among the steps is unknown.", "A random 162 steps were searched again on PET-MAD alone, about three times as hard and from another seed. In rev-vdW-DF2 its top was over 0.1 eV lower (about 14% of a typical barrier) in 24, and that much higher in 11. Only 10 of the lower ones were converged saddles that lead to the products, and those were at most 0.5 eV lower.", "As a test of the program alone, VASP made r²SCAN+rVV10 single points on the same structures for 1099 steps of smaller fragments without spin. Its barriers differed from our DFT code's by a mean 0.004 eV (0.6% of their mean size), and by at most 0.03."], "outcome": "The top is a saddle that was converged on DFT's forces, with a negative curvature along its mode. DFT relaxations from its two sides gave the structures before and after it. Those could stop at 0.05 eV/Å, so either may be a shelf and no true minimum.", "top_above_the_reactants_eV": {"rev-vdW-DF2": 0.29, "r²SCAN+rVV10": 0.36, "optB88-vdW": 0.29, "RPBE": 0.12, "range": "0.24 eV, 91% of their mean size (0.07 eV without RPBE)"}, "reaction_energy_eV": {"rev-vdW-DF2": -0.59, "r²SCAN+rVV10": -0.7, "optB88-vdW": -0.64, "RPBE": -0.74, "range": "0.15 eV, 22% of their mean size (0.11 eV without RPBE)", "signs": "agree"}, "rates": {"about": "By transition-state theory, at kT/h over the highest in free energy of the top and the two sides, with no tunnelling, diffusion or count of equivalent paths. Where two fragments meet, a constant is per site, and is to be multiplied by both coverages. The adsorbate's atoms vibrate harmonically on a rigid slab, with imaginary modes and those under 50 cm⁻¹ raised to that, which understates the entropy of what is loosely bound.", "°C": [200, 300, 400], "forward": {"rev-vdW-DF2_zero_point_change_to_the_top_eV": -0.04, "rev-vdW-DF2_prefactor_over_the_top_at_300_°C_per_s": "1.1e+13", "log10_rate_constant_per_s": {"rev-vdW-DF2": [10.3, 10.8, 11.2], "r²SCAN+rVV10": [9.6, 10.2, 10.6], "optB88-vdW": [10.2, 10.8, 11.1], "RPBE": [12.1, 12.3, 12.4], "range": [2.5, 2.1, 1.8], "range_without_RPBE": [0.7, 0.6, 0.6]}}, "backward": {"rev-vdW-DF2_zero_point_change_to_the_top_eV": -0.04, "rev-vdW-DF2_prefactor_over_the_top_at_300_°C_per_s": "6.8e+12", "log10_rate_constant_per_s": {"rev-vdW-DF2": [3.8, 5.4, 6.5], "r²SCAN+rVV10": [2.0, 3.9, 5.2], "optB88-vdW": [3.3, 4.9, 6.1], "RPBE": [4.1, 5.6, 6.7], "range": [2.1, 1.7, 1.5], "range_without_RPBE": [1.8, 1.5, 1.3]}}}, "in_rev-vdW-DF2": {"apart": {"Ta(CH3OH)(CH3O)2N*": "Ta to 2 N and 4 Ta; O to 1 Ta; N to 2 Ta", "Ta(CH3O)2N*": "Ta to 1 N and 4 Ta; O to 1 Ta; N to 2 Ta", "CH3OH*": "O to 1 Ta"}, "along_the_path": {"before": {"eV_against_the_top_on_the_structures_mesh": -0.28, "parting_Ta1–O6_Å": 2.28, "bonded": "Ta to 2 N and 4 Ta; O to 1 Ta; N to 2 Ta"}, "top": {"eV_against_the_top_on_the_structures_mesh": 0.0, "parting_Ta1–O6_Å": 3.16, "bonded": "Ta to 2 N and 4 Ta; O to 1 Ta; N to 2 Ta"}, "after": {"eV_against_the_top_on_the_structures_mesh": -0.11, "parting_Ta1–O6_Å": 4.72, "bonded": "Ta to 2 N and 4 Ta; C to 1 Ta; H to 1 Ta; O to 1 Ta; N to 2 Ta"}}, "at_the_top": {"bonds_to_the_slab_Å": {"Ta1–N(s)": [2.03, 2.22], "Ta1–Ta(s)": [2.76, 3.24, 3.35, 3.44], "O12–Ta(s)": [2.1], "N18–Ta(s)": [2.06, 2.16]}, "own_bonds_Å": {"C2–O6": 1.42, "Ta1–O12": 2.11, "C8–O12": 1.44, "Ta1–O17": 1.9, "C13–O17": 1.41, "Ta1–N18": 1.98}, "bader_charge_e": -0.38, "bader_charges_e": {"Ta1": 2.35, "C2": 0.51, "O6": -1.12, "C8": 0.47, "O12": -1.21, "C13": 0.54, "O17": -1.14, "N18": -1.46}, "work_function_eV": {"clean": 4.28, "with_it": 3.5}, "d_band_centre_of_the_bonded_atoms_when_clean_eV": 0.92, "largest_move_of_a_slab_atom_Å": 0.14, "wavenumbers_cm-1": "48i 39 49 54 76 82 104 111 123 134 138 162 167 172 183 195 204 207 326 359 441 490 515 685 740 1003 1017 1073 1110 1124 1129 1137 1144 1158 1376 1386 1417 1419 1424 1425 1435 1439 1443 1444 2613 2906 2933 2948 2970 2982 3002 3024 3032 3171", "structure_Å": "Ta1 0.00 0.00 1.14; C2 1.39 3.96 2.54; H3 0.87 4.91 2.76; H4 2.09 4.13 1.67; H5 2.02 3.68 3.40; O6 0.48 2.91 2.28; H7 -0.17 3.25 1.61; C8 2.74 0.72 2.69; H9 3.31 -0.13 3.08; H10 3.43 1.54 2.43; H11 2.00 1.05 3.43; O12 2.06 0.30 1.49; C13 -1.44 -0.54 3.92; H14 -2.34 0.00 3.60; H15 -1.09 -0.13 4.87; H16 -1.69 -1.60 4.06; O17 -0.42 -0.42 2.95; N18 -1.52 1.14 0.57; Ta(s) -1.32 0.05 -1.28; Ta(s) 0.65 2.67 -0.93; Ta(s) 0.69 -2.58 -0.88; N(s) 0.74 0.61 -0.86; Ta(s) 2.83 0.03 -0.44; N(s) -0.82 -1.55 0.12; Ta(s) -2.45 2.64 -0.48"}}, "run_times": ["a search for a fragment's poses with the learned potential PET-MAD (114 atoms): 1,522 s on 16 vCPUs (Intel Xeon).", "a search for a step's saddles with the learned potential PET-MAD (114 atoms): 1,596 s on 16 vCPUs (Intel Xeon).", "rev-vdW-DF2 search for a saddle and its ends in our DFT code, with the learned potential PET-MAD choosing the steps, 2 runs (114 atoms): 2,162 to 11,986 s each on 16 vCPUs (AMD EPYC, Intel Xeon).", "rev-vdW-DF2 relaxation of a slab in our DFT code (96 atoms): 72 s on 16 vCPUs (AMD EPYC).", "rev-vdW-DF2 single point on a slab in our DFT code, with a search for lower electronic states, 3 runs (96 to 114 atoms): 88 to 1,875 s each on 16 vCPUs (AMD EPYC, Intel Xeon).", "r²SCAN+rVV10 single point on a slab in our DFT code, with a search for lower electronic states, 2 runs (96 to 114 atoms): 280 to 382 s each on 16 vCPUs (AMD EPYC).", "optB88-vdW single point on a slab in our DFT code, with a search for lower electronic states, 2 runs (96 to 114 atoms): 127 to 131 s each on 16 vCPUs (AMD EPYC, Intel Xeon).", "RPBE single point on a slab in our DFT code, with a search for lower electronic states, 2 runs (96 to 114 atoms): 103 to 381 s each on 16 vCPUs (Intel Xeon).", "searches for saddles and their ends with a learned potential, and not DFT (114 atoms): 35 s on one shared H100.", "rev-vdW-DF2 force constants of an adsorbate by finite differences in our DFT code, 3 runs (114 atoms): 921 to 1,612 s each on 16 vCPUs (AMD EPYC)."]}